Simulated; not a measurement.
{"formula": "Tl3InO3", "space_group": "P2_1/m", "property": "relaxed structure and formation energy", "method": {"name": "r²SCAN+rVV10", "program": "our DFT code", "known_error": "On crystals of molecules or chains in our tests, it missed measured formation enthalpies by 0.07 eV per atom and volumes by 3% on average. Its competing phases and elements may have used any of our builds. Put on one zero, their energies agreed within 0.13 meV per atom in nine of ten, but about one magnetic run in fifty ended in another state."}, "notes": ["The values with spin–orbit coupling rest on a further run, with no atom moved. All the others leave it out. In our tests on six compounds, our DFT code and VASP differed by 0.01 eV per atom on average in the coupling's effect on the formation energy.", "The hull is built from a list of measured and predicted phases of these elements, in the same method. Most of those were relaxed by a learned potential and then loosely by DFT, which in a few left the potential's cell as it was.", "Without spin–orbit coupling, which lowers free atoms of Tl, Pb, Bi and Po, the cohesive energy is too high.", "A label such as Tl1 counts that element's sites, in the structure's order.", "The formation energy is relative to hcp Tl, fcc In and O₂ molecules.", "Our list of phases has no other structure of this formula, so none was compared.", "The gap of an oxide of Zn, Cd, In or tetravalent Sn in r²SCAN+rVV10 is often half the real one.", "With spin–orbit coupling a gap in r²SCAN+rVV10 is usually too narrow, so it needn't be nearer the real one than the gap without."], "caution": "Some of these results are doubtful; see the notes after them.", "structure": {"cell": {"a": 7.548, "b": 3.365, "c": 10.286, "beta": 91.41}, "sites": [["Tl", "2e", 0.1193, 0.25, 0.3588], ["Tl", "2e", 0.6237, 0.25, 0.8693], ["Tl", "2e", 0.6528, 0.25, 0.3566], ["In", "2e", 0.1186, 0.25, 0.894], ["O", "2e", 0.1112, 0.25, 0.6857], ["O", "2e", 0.0797, 0.25, 0.1045], ["O", "2e", 0.6926, 0.25, 0.0969]], "relaxed_in": "r²SCAN+rVV10", "before_relaxation": {"source": "a calculated one from the Alexandria database", "space_group": "P2_1/m", "cell": {"a": 8.338, "b": 3.436, "c": 10.793, "beta": 94.41}, "sites": [["Tl", "2e", 0.1285, 0.25, 0.3618], ["Tl", "2e", 0.653, 0.25, 0.8852], ["Tl", "2e", 0.6891, 0.25, 0.3259], ["In", "2e", 0.0929, 0.25, 0.8916], ["O", "2e", 0.0804, 0.25, 0.6894], ["O", "2e", 0.0927, 0.25, 0.0994], ["O", "2e", 0.7397, 0.25, 0.1011]]}}, "values": {"formation_energy_eV_per_atom": -1.128, "energy_above_hull_meV_per_atom": 0, "cohesive_energy_eV_per_atom": 3.74, "band_gap_eV": 1.15, "gap_is_direct": false, "least_direct_gap_eV": 1.58, "density_g_per_cm3": 9.87, "volume_Å3_per_atom": 18.66, "magnetic_order": "none", "formation_energy_with_spin_orbit_eV_per_atom": -1.074, "band_gap_with_spin_orbit_eV": 1.04, "least_direct_gap_with_spin_orbit_eV": 1.48, "dimensions_of_bonding": 1, "is_polar": false, "nearest_neighbours_Å": {"In–O": 2.14, "Tl–O": 2.39}, "neighbours": {"Tl1": "3 O (2 at 2.46 and 1 at 2.63 Å) [distorted TlO₃ trigonal pyramid]", "Tl2": "5 O (1 at 2.39, 2 at 2.81 and 2 at 2.95 Å)", "Tl3": "3 O (2 at 2.50 and 1 at 2.69 Å) [distorted TlO₃ trigonal pyramid]", "In": "6 O at 2.14 to 2.25 Å [InO₆ octahedron, angles 82 to 99°]", "O1": "1 In at 2.14 Å and 4 Tl (2 at 2.46 and 2 at 2.50 Å)", "O2": "3 In (1 at 2.19 and 2 at 2.25 Å) and 3 Tl (1 at 2.63 and 2 at 2.81 Å)", "O3": "2 In at 2.21 Å and 4 Tl (1 at 2.39, 1 at 2.69 and 2 at 2.95 Å)"}, "shortest_distances_of_other_pairs_Å": {"In–In": 3.31, "Tl–Tl": 3.37, "Tl–In": 3.51}, "lowest_mixture_of_other_formulas": [{"formula": "Tl2O", "space_group": "R-3m", "share_of_atoms": 0.643, "formation_energy_eV_per_atom": -0.68, "structure_is_from": "the Materials Project"}, {"formula": "In2O3", "space_group": "Ia-3", "share_of_atoms": 0.357, "formation_energy_eV_per_atom": -1.909, "structure_is_from": "the Materials Project"}], "energy_above_that_mixture_meV_per_atom": -9}, "notes_on_the_results": {"notes": ["DFT reaches this structure both by itself and after a learned potential has taken the relaxation's first steps. No distortion of lower symmetry was looked for, except any that an order of spins or orbitals brings, so the crystal may be unstable against one.", "The crystal's relaxation moved far from the starting structure.", "Through its 3 O, Tl1 shares edges with 1 Tl and 2 In, and corners with 6 Tl (Tl–O–Tl 80 to 159°) and 1 In. Through its 5 O, Tl2 shares edges with 4 Tl and 4 In, and corners with 5 Tl (Tl–O–Tl 77 to 161°) and 4 In. Through its 3 O, Tl3 shares edges with 1 Tl and 2 In, and corners with 7 Tl (Tl–O–Tl 77 to 161°). Through its 6 O, In shares edges with 8 Tl and 4 In, and corners with 5 Tl.", "The strongest bonds, judged by their lengths, form chains, and the shortest contact between those is Tl–O at 2.95 Å.", "No moments survive from a start with parallel spins.", "The band gap is indirect, from a point near k = (0.5, 0.17, −0.5) to a point near k = (0, 0.48, 0). The least direct gap lies at a point near k = (0, 0.48, 0). Here k is in the reciprocal axes of the conventional cell."]}, "run_times": {"relaxation_and_ground_state": ["The learned potential PET-MAD, first guess at the structure, which DFT may not use (14 atoms): 14 s on 4 vCPUs (AMD EPYC).", "Our DFT code, r²SCAN+rVV10 single point, 3 runs (14 atoms): from 7 s (24 k-points) to 17 s (36 k-points, spin-polarised) on 4 vCPUs (AMD EPYC), summing to 40 s.", "Our DFT code, r²SCAN+rVV10 relaxation, 4 runs (14 atoms): from 11 s (20 k-points, 8 steps) to 16 s (144 k-points, 2 steps) on 16 vCPUs (Intel Xeon), summing to 53 s.", "Our DFT code, r²SCAN+rVV10 single point with band energies, 4 runs (14 atoms, 36 k-points): from 5 s (bands at 40 k-points) to 12 s (bands at 81 k-points) on 16 vCPUs, summing to 30 s.", "Our DFT code, r²SCAN+rVV10 single point with band energies (14 atoms, 36 k-points, bands at 18 k-points): 18 s on 4 vCPUs (Intel Xeon).", "Our DFT code, r²SCAN+rVV10+SOC single point with band energies, 2 runs (14 atoms, 24 k-points): 9 s (bands at 16 k-points) and 18 s (with a search for the band edges over many further k-points) on 16 vCPUs.", "Together these used 34 vCPU-minutes."]}}